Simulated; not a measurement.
{"material": "amorphous SiO₂/largely crystalline HfO₂ with an oxide layer of 75% Sn and 25% La", "family": "dipole layers between amorphous silica and largely crystalline hafnia", "design": {"dopant": "Sn", "codopant": "La", "share": 25}, "added_cations_1e14_per_cm2": {"La": 1.81, "Sn": 5.44}, "method": "Learned potentials made this structure. NEP89 quenched the two films, and PET-MAD relaxed them, and then, with every mass set to 25 u, melted the middle of the stack at 5000 K, held it at 3200 K for 4.5 ps, cooled it to 1400 K in 9 ps and then to 100 K, and relaxed it. r²SCAN at 500 eV (PAW, Γ point, dipole correction) then relaxed it for up to 12 steps, towards 0.12 eV/Å. Atoms tagged 0 stayed where the potentials put them, and those tagged 2 moved as one body. The undoped stacks' and crystalline oxides' values were calculated beforehand in the DFT code, with the same PAW files. A threshold shift is the vacuum step of a blank, which is the same stack with a layer of HfO₂, less this stack's.", "check_against_measurements": "This method missed its check: for six elements, differences between mean shifts were 0.32 V off, where 0.25 was allowed and predicting no change gives 0.44. That supports a large change's direction, and not its size. The other quantities are unchecked. No measured shift was compared for Sn.", "limits": "There is no silicon channel, gate metal or fixed charge, and the layer was put at the interface by hand. The potentials have no explicit long-range electrostatics. PET-MAD's energies favour large dipoles more than r²SCAN's do, so it probably exaggerates differences between layers. The slab's free faces can set its gap. The melt's height is fixed by an assumed volume for each oxide, which the added thickness mostly repeats.", "note": "This is one small glass. Its step scatters from glass to glass by 0.6 to 1.2 V, depending on the layer, so only the mean of many is a prediction. A state's shares are as the DFT code divides it among the atoms, and another division would give other shares.", "zero_of_the_shifts": "The blank only adds HfO₂ to HfO₂, which should shift nothing, yet its vacuum step lies 0.26 ± 0.05 V from that of the stack with no layer, for an unknown cause. So the zero of these shifts is unsure by about that much, and those from the blank were mostly more negative than the measured ones. This layer's mean shift is negative from the blank and positive from the stack with no layer, so the calculation doesn't show which way it moves a threshold.", "threshold_shift_of_all_cells_V": {"mean": -0.218, "standard_error": 0.074, "cells": 124, "mean_from_the_stack_with_no_layer": 0.048}, "r2SCAN": {"vacuum_step_hafnia_less_silica_eV": -0.243, "slab_gap_eV": 2.706, "highest_filled_state_shares": {"Si": 0.0, "O": 0.94, "Hf": 0.06, "La": 0.0, "Sn": 0.0}, "lowest_empty_state_shares": {"Si": 0.0, "O": 0.58, "Hf": 0.05, "La": 0.03, "Sn": 0.33}, "threshold_shift_V": -0.917, "largest_force_left_eV_per_angstrom": 0.112, "dopants": {"La": {"effective_coordination_number": 4.69, "oxygen_bond_angstrom": 2.392, "share_of_its_oxygens_on_Si": 0.22, "share_of_its_oxygens_on_Hf": 0.56}, "Sn": {"effective_coordination_number": 4.92, "oxygen_bond_angstrom": 2.008, "share_of_its_oxygens_on_Si": 0.18, "share_of_its_oxygens_on_Hf": 0.75}}, "Si_O_Si_bridges": 44, "oxygens_on_one_Si": 8, "O_O_bonds": 0}, "structure_from_the_learned_potentials": {"cell_angstrom": [10.5, 10.5, 30.0], "elements": "Si Si O O Si O Si O Si Si O O O O O O Si O O Si O O Si O O O O O Si O O O O Si O O Si Si O O Si O Si Si O O Si Si O O O O O O Si O O O O O O O Si O O Si O Si Si O O Si O O O O O O Hf O Hf O O O Hf O O O O O O O Hf O O Hf O O O Hf O Hf Hf Hf Hf O Hf O Hf Hf O Hf O O O O O Hf O O Hf Hf O O Hf Hf O O O O O O O O O Hf Hf O O O Hf O Hf Hf O La Sn O O O O O O Sn Sn Sn Sn O Sn O O O O O La O O", "tags": "01010000111000011101111001001111111001100001110001010110001110011110111022211112211121111122122211112122122121122121211221212111121112221121111211111111111111111111111", "positions_angstrom": [[4.026, 0.804, 6.219], [7.832, 3.65, 11.922], [7.85, 9.579, 5.372], [7.486, 6.744, 10.076], [6.425, 9.243, 6.13], [7.815, 1.216, 8.586], [9.622, 6.257, 6.048], [5.628, 2.714, 8.866], [4.933, 8.079, 10.858], [2.653, 2.793, 10.743], [0.179, 5.761, 11.741], [0.784, 2.546, 5.528], [5.471, 4.987, 5.579], [0.204, 5.222, 5.347], [9.85, 6.064, 7.666], [5.049, 7.505, 9.329], [6.879, 2.069, 9.628], [1.958, 0.161, 12.081], [6.724, 6.075, 7.64], [6.227, 6.397, 9.108], [10.206, 4.308, 9.647], [3.417, 4.025, 10.064], [0.029, 4.195, 11.219], [9.876, 7.841, 5.701], [8.093, 5.905, 5.538], [1.892, 9.834, 9.514], [2.8, 4.302, 5.467], [1.184, 4.244, 7.54], [7.128, 6.651, 11.664], [6.221, 1.213, 10.814], [1.375, 6.281, 9.455], [3.688, 2.348, 11.868], [2.464, 2.895, 14.217], [4.698, 4.003, 9.125], [5.679, 5.062, 9.803], [3.598, 0.368, 7.752], [8.024, 10.09, 8.496], [1.457, 6.635, 11.067], [5.523, 6.9, 11.878], [4.524, 2.376, 6.062], [1.084, 0.961, 5.831], [5.212, 10.276, 5.746], [9.383, 9.387, 5.942], [7.616, 9.347, 11.448], [9.421, 3.538, 12.182], [5.183, 2.626, 16.425], [1.238, 4.073, 5.928], [2.177, 0.593, 8.541], [4.113, 4.438, 7.719], [6.963, 2.654, 12.841], [6.049, 7.687, 5.732], [2.768, 6.175, 11.809], [2.629, 0.649, 5.35], [8.37, 9.593, 10.024], [6.411, 1.137, 12.441], [6.734, 9.429, 7.732], [9.28, 9.691, 7.548], [1.032, 0.646, 7.418], [7.677, 3.285, 10.356], [2.215, 1.871, 9.503], [1.053, 8.191, 11.351], [10.432, 10.447, 5.249], [4.257, 4.004, 6.162], [7.678, 0.056, 12.527], [10.314, 1.233, 18.947], [2.089, 9.434, 11.073], [8.031, 7.916, 12.231], [0.467, 5.274, 8.56], [6.17, 1.334, 16.536], [6.071, 9.192, 11.029], [3.561, 8.756, 11.227], [6.55, 6.152, 6.045], [5.562, 9.753, 23.939], [8.027, 8.334, 22.596], [3.012, 9.876, 24.052], [5.534, 0.007, 15.912], [6.183, 6.454, 18.093], [0.139, 1.391, 21.932], [1.28, 3.675, 15.618], [0.035, 9.904, 24.095], [9.863, 1.33, 23.742], [4.22, 2.355, 19.251], [0.255, 8.127, 22.002], [3.34, 4.862, 18.948], [9.63, 4.667, 23.609], [7.49, 8.948, 18.066], [9.392, 6.969, 18.526], [9.353, 9.405, 20.155], [6.588, 1.075, 18.117], [0.376, 4.679, 22.111], [3.123, 6.534, 23.98], [8.051, 4.482, 22.425], [5.642, 1.299, 19.951], [0.627, 2.993, 23.889], [8.496, 6.36, 24.07], [6.783, 9.938, 22.369], [9.813, 9.932, 17.309], [5.575, 5.662, 14.522], [5.397, 5.024, 21.896], [1.871, 6.637, 16.392], [5.591, 1.278, 22.133], [6.002, 8.356, 19.443], [4.266, 8.216, 23.49], [1.956, 2.989, 22.363], [8.445, 0.111, 18.966], [2.779, 8.243, 22.076], [1.668, 9.94, 22.446], [3.189, 4.759, 16.18], [4.318, 1.03, 23.743], [9.734, 2.666, 20.208], [4.224, 7.292, 19.873], [9.688, 8.009, 23.647], [0.436, 6.419, 23.951], [5.563, 8.285, 21.852], [2.857, 4.781, 22.135], [9.686, 4.697, 19.878], [5.844, 1.72, 24.751], [5.055, 5.448, 19.942], [6.908, 10.009, 20.322], [8.714, 2.939, 24.451], [6.992, 6.308, 22.552], [0.88, 0.824, 17.326], [8.102, 0.85, 23.021], [1.354, 3.11, 20.256], [4.386, 4.917, 23.644], [8.002, 5.146, 18.789], [2.651, 0.115, 14.954], [4.686, 8.685, 17.818], [1.373, 6.488, 20.377], [3.543, 2.994, 23.813], [1.584, 9.579, 20.259], [7.975, 1.746, 20.312], [6.385, 4.104, 19.324], [5.615, 6.746, 23.927], [2.796, 1.125, 22.221], [1.75, 6.444, 22.382], [3.847, 9.524, 16.123], [6.96, 6.556, 20.38], [6.075, 4.272, 24.431], [4.543, 10.106, 19.93], [1.241, 4.848, 19.31], [2.056, 2.518, 17.226], [0.203, 8.081, 19.802], [6.904, 2.787, 23.511], [0.092, 7.523, 15.804], [9.719, 6.273, 14.05], [8.728, 3.122, 16.259], [7.744, 4.897, 16.705], [0.88, 4.995, 17.344], [5.138, 0.678, 13.274], [7.846, 7.424, 15.484], [2.557, 10.222, 17.575], [9.787, 4.216, 14.986], [3.156, 1.151, 13.384], [3.804, 3.383, 17.602], [6.344, 6.242, 16.139], [9.003, 8.152, 16.942], [10.468, 2.011, 15.983], [3.115, 8.92, 19.132], [3.35, 7.666, 15.563], [1.357, 3.371, 11.507], [7.532, 1.691, 15.722], [7.568, 5.238, 12.322], [8.847, 3.234, 18.227], [3.645, 5.03, 13.572], [1.429, 5.582, 14.596], [1.651, 7.753, 18.176]]}, "structure_after_r2SCAN": {"cell_angstrom": [10.5, 10.5, 30.0], "elements": "Si Si O O Si O Si O Si Si O O O O O O Si O O Si O O Si O O O O O Si O O O O Si O O Si Si O O Si O Si Si O O Si Si O O O O O O Si O O O O O O O Si O O Si O Si Si O O Si O O O O O O Hf O Hf O O O Hf O O O O O O O Hf O O Hf O O O Hf O Hf Hf Hf Hf O Hf O Hf Hf O Hf O O O O O Hf O O Hf Hf O O Hf Hf O O O O O O O O O Hf Hf O O O Hf O Hf Hf O La Sn O O O O O O Sn Sn Sn Sn O Sn O O O O O La O O", "tags": "01010000111000011101111001001111111001100001110001010110001110011110111022211112211121111122122211112122122121122121211221212111121112221121111211111111111111111111111", "positions_angstrom": [[4.026, 0.804, 6.219], [7.884, 3.645, 11.904], [7.85, 9.579, 5.372], [7.546, 6.694, 10.077], [6.425, 9.243, 6.13], [7.815, 1.216, 8.586], [9.622, 6.257, 6.048], [5.628, 2.714, 8.866], [5.005, 8.073, 10.902], [2.689, 2.701, 10.754], [0.275, 5.692, 11.759], [0.784, 2.546, 5.528], [5.471, 4.987, 5.579], [0.204, 5.222, 5.347], [9.85, 6.064, 7.666], [5.122, 7.521, 9.365], [6.886, 2.075, 9.627], [1.954, 0.033, 12.16], [6.724, 6.075, 7.64], [6.267, 6.387, 9.125], [10.231, 4.287, 9.65], [3.468, 3.955, 10.127], [0.096, 4.144, 11.209], [9.876, 7.841, 5.701], [8.093, 5.905, 5.538], [1.936, 9.843, 9.535], [2.8, 4.302, 5.467], [1.184, 4.244, 7.54], [7.223, 6.652, 11.675], [6.271, 1.216, 10.83], [1.43, 6.22, 9.459], [3.708, 2.102, 11.805], [2.664, 2.625, 14.238], [4.7, 3.999, 9.13], [5.68, 5.061, 9.799], [3.598, 0.368, 7.752], [8.024, 10.09, 8.496], [1.546, 6.566, 11.078], [5.616, 6.889, 11.906], [4.524, 2.376, 6.062], [1.084, 0.961, 5.831], [5.212, 10.276, 5.746], [9.383, 9.387, 5.942], [7.691, 9.34, 11.457], [9.473, 3.511, 12.176], [5.388, 2.138, 16.455], [1.238, 4.073, 5.928], [2.177, 0.593, 8.541], [4.113, 4.438, 7.719], [7.035, 2.655, 12.844], [6.049, 7.687, 5.732], [2.854, 6.126, 11.834], [2.629, 0.649, 5.35], [8.385, 9.571, 10.001], [6.518, 1.125, 12.449], [6.734, 9.429, 7.732], [9.28, 9.691, 7.548], [1.032, 0.646, 7.418], [7.702, 3.293, 10.341], [2.172, 1.895, 9.461], [1.118, 8.116, 11.305], [10.432, 10.447, 5.249], [4.257, 4.004, 6.162], [7.803, 0.076, 12.494], [10.58, 0.735, 18.973], [2.127, 9.377, 11.079], [8.117, 7.916, 12.219], [0.467, 5.274, 8.56], [6.386, 0.852, 16.541], [6.127, 9.197, 11.098], [3.623, 8.748, 11.237], [6.55, 6.152, 6.045], [5.834, 9.243, 23.99], [8.3, 7.824, 22.648], [3.284, 9.367, 24.103], [5.754, -0.477, 15.906], [6.425, 5.953, 18.166], [0.393, 0.894, 21.979], [1.464, 3.257, 15.692], [0.307, 9.395, 24.146], [10.136, 0.82, 23.794], [4.481, 1.824, 19.248], [0.515, 7.613, 22.048], [3.585, 4.341, 19.026], [9.903, 4.158, 23.661], [7.719, 8.462, 18.107], [9.63, 6.466, 18.593], [9.623, 8.914, 20.161], [6.848, 0.592, 18.113], [0.651, 4.171, 22.162], [3.395, 6.024, 24.031], [8.324, 3.972, 22.477], [5.926, 0.817, 19.975], [0.899, 2.483, 23.94], [8.769, 5.85, 24.121], [7.055, 9.428, 22.42], [10.006, 9.488, 17.292], [5.744, 5.345, 14.552], [5.669, 4.514, 21.95], [2.072, 6.206, 16.481], [5.864, 0.768, 22.185], [6.242, 7.863, 19.485], [4.539, 7.706, 23.542], [2.229, 2.479, 22.414], [8.697, -0.377, 18.99], [3.052, 7.734, 22.128], [1.94, 9.43, 22.497], [3.415, 4.361, 16.265], [4.591, 0.52, 23.794], [10.01, 2.137, 20.266], [4.471, 6.802, 19.897], [9.961, 7.499, 23.698], [0.709, 5.91, 24.002], [5.82, 7.794, 21.895], [3.129, 4.272, 22.187], [9.934, 4.17, 19.941], [6.116, 1.21, 24.802], [5.298, 4.947, 20.004], [7.171, 9.519, 20.363], [8.986, 2.43, 24.502], [7.265, 5.798, 22.604], [1.093, 0.353, 17.322], [8.374, 0.34, 23.072], [1.62, 2.597, 20.306], [4.658, 4.407, 23.696], [8.249, 4.631, 18.84], [2.923, -0.232, 14.934], [4.894, 8.158, 17.774], [1.64, 5.974, 20.424], [3.815, 2.484, 23.865], [1.866, 9.068, 20.314], [8.231, 1.252, 20.33], [6.641, 3.6, 19.413], [5.887, 6.236, 23.978], [3.069, 0.616, 22.273], [2.022, 5.934, 22.433], [4.044, 9.078, 16.097], [7.206, 6.068, 20.436], [6.347, 3.763, 24.482], [4.832, 9.599, 19.908], [1.477, 4.336, 19.379], [2.274, 2.058, 17.253], [0.467, 7.58, 19.877], [7.176, 2.277, 23.563], [0.293, 7.073, 15.89], [9.887, 5.841, 14.141], [8.926, 2.629, 16.288], [7.879, 4.361, 16.764], [1.104, 4.546, 17.411], [5.29, 0.647, 13.327], [8.075, 6.907, 15.579], [2.763, 9.739, 17.56], [9.974, 3.779, 15.057], [3.293, 0.919, 13.393], [4.03, 2.904, 17.64], [6.536, 5.76, 16.21], [9.224, 7.668, 17.029], [10.687, 1.56, 15.99], [3.374, 8.448, 19.133], [3.464, 7.24, 15.497], [1.403, 3.297, 11.528], [7.72, 1.24, 15.689], [7.658, 5.228, 12.317], [9.12, 2.757, 18.246], [3.729, 4.91, 13.644], [1.593, 5.172, 14.682], [1.874, 7.296, 18.233]]}, "run_times": ["melt and quench of 2 cells with the learned potential PET-MAD, 64 runs (167 atoms): 2,199 to 6,487 s each on 4 vCPUs (AMD EPYC, Intel Xeon).", "r²SCAN relaxation, 127 runs (167 atoms): 126 to 1,233 s each on 16 vCPUs (AMD EPYC, Intel Xeon).", "HSE06 single point, 4 runs (167 atoms): 661 to 1,401 s each on 16 vCPUs (AMD EPYC, Intel Xeon)."]}